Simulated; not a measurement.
{"formula": "C5H8ClN5O6", "space_group": "P-1", "property": "electric field gradients and quadrupole couplings", "method": {"name": "r²SCAN+rVV10", "program": "dft", "known_error": "In our tests on 74 crystals, 83 quadrupole couplings of various elements lay typically 10% from the measured ones, and within 25% four times in five, though small ones can be far off."}, "notes": ["The gradients are for atoms at rest. Vzz is the tensor's principal value of largest size. A coupling is the size of eQVzz/h, for the isotope's tabulated quadrupole moment Q (Stone, IAEA, INDC(NDS)-0833, 2021). A site's number counts its element's sites in the structure's order.", "Our tests had no ²H, and no ¹⁴N in a molecule. Where water or a CH₃, NH₃ or NH₄ group turns, a measured coupling is an average, and can be far smaller.", "The remaining notes are on the crystal's structure and ground state.", "In a crystal of molecules, the gap in r²SCAN+rVV10 was typically 35 to 45% narrower than by G₀W₀ in our tests."], "caution": "Some of these results are doubtful; see the notes after them.", "structure": {"cell": {"a": 4.772, "b": 9.715, "c": 9.907, "alpha": 99.76, "beta": 96.39, "gamma": 90.96}, "sites": [["C", "2i", 0.0029, 0.4315, 0.1968], ["C", "2i", 0.0728, 0.2698, 0.5345], ["C", "2i", 0.1012, 0.2557, 0.0386], ["C", "2i", 0.1218, 0.4966, 0.6895], ["C", "2i", 0.2205, 0.479, 0.1288], ["H", "2i", 0.0517, 0.9126, 0.5924], ["H", "2i", 0.0961, 0.1549, 0.9735], ["H", "2i", 0.1486, 0.6675, 0.2998], ["H", "2i", 0.21, 0.7709, 0.837], ["H", "2i", 0.2461, 0.8686, 0.4538], ["H", "2i", 0.3335, 0.2367, 0.3821], ["H", "2i", 0.3851, 0.394, 0.498], ["H", "2i", 0.4194, 0.3655, 0.9604], ["O", "2i", 0.0842, 0.99, 0.2257], ["O", "2i", 0.3036, 0.5486, 0.6317], ["O", "2i", 0.3447, 0.5967, 0.1462], ["O", "2i", 0.4444, 0.8998, 0.0932], ["O", "2i", 0.4867, 0.0765, 0.663], ["O", "2i", 0.4975, 0.875, 0.7682], ["N", "2i", 0.0104, 0.3598, 0.6469], ["N", "2i", 0.0611, 0.7071, 0.8632], ["N", "2i", 0.0821, 0.8471, 0.5047], ["N", "2i", 0.274, 0.3633, 0.0311], ["N", "2i", 0.2856, 0.2991, 0.4687], ["Cl", "2i", 0.3874, 0.9827, 0.2203]], "relaxed_in": "r²SCAN+rVV10", "starting_structure": "a measured one from the Crystallography Open Database"}, "values": {"sites": {"C1": {"Vzz_1e21_V_per_m2": 2.84, "asymmetry": 0.38}, "C2": {"Vzz_1e21_V_per_m2": 2.47, "asymmetry": 0.44}, "C3": {"Vzz_1e21_V_per_m2": -2.6, "asymmetry": 0.54}, "C4": {"Vzz_1e21_V_per_m2": -2.72, "asymmetry": 0.9}, "C5": {"Vzz_1e21_V_per_m2": -2.33, "asymmetry": 0.52}, "H1": {"Vzz_1e21_V_per_m2": 3.39, "asymmetry": 0.18, "isotope": "2H", "quadrupole_coupling_size_MHz": 0.235, "highest_NQR_line_MHz": 0.186}, "H2": {"Vzz_1e21_V_per_m2": 2.8, "asymmetry": 0.08, "isotope": "2H", "quadrupole_coupling_size_MHz": 0.193, "highest_NQR_line_MHz": 0.149}, "H3": {"Vzz_1e21_V_per_m2": 2.89, "asymmetry": 0.24, "isotope": "2H", "quadrupole_coupling_size_MHz": 0.2, "highest_NQR_line_MHz": 0.162}, "H4": {"Vzz_1e21_V_per_m2": 3.18, "asymmetry": 0.14, "isotope": "2H", "quadrupole_coupling_size_MHz": 0.22, "highest_NQR_line_MHz": 0.172}, "H5": {"Vzz_1e21_V_per_m2": 3.32, "asymmetry": 0.19, "isotope": "2H", "quadrupole_coupling_size_MHz": 0.229, "highest_NQR_line_MHz": 0.183}, "H6": {"Vzz_1e21_V_per_m2": 3.34, "asymmetry": 0.17, "isotope": "2H", "quadrupole_coupling_size_MHz": 0.231, "highest_NQR_line_MHz": 0.183}, "H7": {"Vzz_1e21_V_per_m2": 3.38, "asymmetry": 0.14, "isotope": "2H", "quadrupole_coupling_size_MHz": 0.233, "highest_NQR_line_MHz": 0.183}, "H8": {"Vzz_1e21_V_per_m2": 2.37, "asymmetry": 0.18, "isotope": "2H", "quadrupole_coupling_size_MHz": 0.164, "highest_NQR_line_MHz": 0.13}, "O1": {"Vzz_1e21_V_per_m2": 19.6, "asymmetry": 0.04, "isotope": "17O", "quadrupole_coupling_size_MHz": 12.1, "highest_NQR_line_MHz": 3.64}, "O2": {"Vzz_1e21_V_per_m2": -13.6, "asymmetry": 0.49, "isotope": "17O", "quadrupole_coupling_size_MHz": 8.43, "highest_NQR_line_MHz": 2.43}, "O3": {"Vzz_1e21_V_per_m2": 11.8, "asymmetry": 0.78, "isotope": "17O", "quadrupole_coupling_size_MHz": 7.33, "highest_NQR_line_MHz": 2.01}, "O4": {"Vzz_1e21_V_per_m2": 19.1, "asymmetry": 0.03, "isotope": "17O", "quadrupole_coupling_size_MHz": 11.8, "highest_NQR_line_MHz": 3.55}, "O5": {"Vzz_1e21_V_per_m2": 19.6, "asymmetry": 0.03, "isotope": "17O", "quadrupole_coupling_size_MHz": 12.1, "highest_NQR_line_MHz": 3.64}, "O6": {"Vzz_1e21_V_per_m2": 19.8, "asymmetry": 0.07, "isotope": "17O", "quadrupole_coupling_size_MHz": 12.3, "highest_NQR_line_MHz": 3.68}, "N1": {"Vzz_1e21_V_per_m2": -7.74, "asymmetry": 0.42, "isotope": "14N", "quadrupole_coupling_size_MHz": 3.82, "highest_NQR_line_MHz": 3.26}, "N2": {"Vzz_1e21_V_per_m2": -4.63, "asymmetry": 0.41, "isotope": "14N", "quadrupole_coupling_size_MHz": 2.29, "highest_NQR_line_MHz": 1.95}, "N3": {"Vzz_1e21_V_per_m2": -7.96, "asymmetry": 0.35, "isotope": "14N", "quadrupole_coupling_size_MHz": 3.94, "highest_NQR_line_MHz": 3.29}, "N4": {"Vzz_1e21_V_per_m2": -4.25, "asymmetry": 0.73, "isotope": "14N", "quadrupole_coupling_size_MHz": 2.1, "highest_NQR_line_MHz": 1.95}, "N5": {"Vzz_1e21_V_per_m2": -6.95, "asymmetry": 0.51, "isotope": "14N", "quadrupole_coupling_size_MHz": 3.43, "highest_NQR_line_MHz": 3.01}, "Cl": {"Vzz_1e21_V_per_m2": -0.86, "asymmetry": 0.59, "Vzz_axis": "at 13° to its shortest bond (to O)", "isotope": "35Cl", "quadrupole_coupling_size_MHz": 1.7, "highest_NQR_line_MHz": 0.897}}}, "ground_state": {"method": "r²SCAN+rVV10", "program": "dft", "energy_above_hull_meV_per_atom": 415, "magnetic_order": "none"}, "notes_on_the_results": {"notes": ["By Löwdin's projections, Cl's p orbital along the axis of Vzz holds 1.00 electrons, and the two across it 1.01 each on average. These counts move charge from anions to cations, so they compare only between sites with like neighbours, and to about 0.03 electron. In our tests an imbalance of under 0.2 electron followed the gradient poorly.", "Where the asymmetry is near 1, Vzz's sign and axis say little."]}, "run_times": {"this_property": ["r²SCAN+rVV10 single point with electric field gradients (50 atoms, 96 k-points): 19 s on 16 vCPUs (AMD EPYC).", "r²SCAN+rVV10 single point (50 atoms, 96 k-points): 21 s on 16 vCPUs (AMD EPYC).", "Together these used 11 vCPU-minutes."]}}